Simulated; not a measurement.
{"formula": "V2Se3", "space_group": "C2/m", "property": "magnetic ground state among collinear orders", "method": {"name": "r²SCAN+rVV10", "program": "dft", "known_error": "On insulators without a U in our tests, it told rightly whether a magnet has a net moment or is an antiferromagnet in 124 of 135, missed measured ordered moments by 0.4 μB on average, and gave an order to 9 of 22 that really have none. Its competing phases and elements may have used one too. Put on one zero, their energies agreed within 0.13 meV per atom in nine of ten, but about one magnetic run in fifty ended in another state."}, "notes": ["The moments are spins alone, and a site's is that within a sphere whose radius is about 0.4 of its atom's shortest bond.", "A label such as V1 counts that element's sites, in the structure's order.", "Without a U, the gap in r²SCAN+rVV10 of a compound with moments on an open d shell can be several times too narrow."], "caution": "Some of these results are doubtful; see the notes after them.", "values": {"magnetic_order": "antiferromagnetic", "kind_of_order_is_decided_in_this_method": true, "net_moment_μB_per_formula_unit": 0.0, "site_moments_μB": {"V1": [1.28, -1.28], "V2": [0.79, -0.79], "Se2": [0.04, -0.04]}, "list_of_orders": [{"order": "spins opposed in none of the V1–V1 pairs at 2.65 Å, half of the V2–V2 pairs at 2.84 Å, half of the V1–V2 pairs at 2.90 Å and all of the V2–V2 pairs at 5.79 Å", "energy_meV_per_magnetic_atom": -37}, {"order": "the ground state's order (spins opposed in none of the V1–V1 pairs at 2.65 Å, half of the V2–V2 pairs at 2.84 Å, half of the V1–V2 pairs at 2.90 Å and none of the V2–V2 pairs at 5.79 Å)", "energy_meV_per_magnetic_atom": -37}, {"order": "spins opposed in none of the V1–V1 pairs at 2.65 Å, none of the V2–V2 pairs at 2.84 Å, all of the V1–V2 pairs at 2.90 Å and all of the V2–V2 pairs at 5.79 Å (0.7 μB on V)", "energy_meV_per_magnetic_atom": -0.7}, {"order": "spins opposed in none of the V1–V1 pairs at 2.65 Å, none of the V2–V2 pairs at 2.84 Å, all of the V1–V2 pairs at 2.90 Å and none of the V2–V2 pairs at 5.79 Å (0.7 μB on V)", "energy_meV_per_magnetic_atom": 0}, {"order": "spins opposed in all of the V1–V1 pairs at 2.65 Å, half of the V2–V2 pairs at 2.84 Å, half of the V1–V2 pairs at 2.90 Å and all of the V2–V2 pairs at 5.79 Å (0.8 μB on V)", "energy_meV_per_magnetic_atom": 1.3}]}, "structure": {"cell": {"a": 13.128, "b": 3.243, "c": 11.438, "beta": 123.93}, "sites": [["V", "4i", 0.0824, 0, 0.1363], ["V", "4i", 0.2584, 0, 0.6038], ["Se", "4i", 0.0831, 0, 0.356], ["Se", "4i", 0.3103, 0, 0.2938], ["Se", "4i", 0.398, 0, 0.0257]], "relaxed_in": "r²SCAN+rVV10", "starting_structure": "a calculated one, made by putting other elements into a structure from the Materials Project or the Crystallography Open Database and relaxing it with the learned potential PET-OMat"}, "ground_state": {"method": "r²SCAN+rVV10", "program": "dft", "energy_above_hull_meV_per_atom": 158}, "notes_on_the_results": {"notes": ["By their coarse meshes of k-points, the list's energies can be several meV off.", "Another structure of this formula, one built by analogy in space group P-1, lies 151 meV per atom below the crystal.", "Spins are parallel out to 2.62 Å, and opposed in half of the V2–V2 pairs at 2.78 Å and in half of the V1–V2 pairs at 2.98 Å.", "This is the lowest state found from 29 collinear starts. The list's distances and energies, per V, are from rougher runs with fewer k-points, on the structure relaxed from parallel spins. With the two compared states relaxed and with the full k-points, this state lies 51 meV per V below the state that parallel spins led to. The order that is lowest in the list has no final run to set against this one, so the pattern of the opposed spins is in doubt. Some spins of a parallel start turned over by themselves, so there is no relaxed parallel state to compare with. The list leaves out further states, from +1.8 up. In the list, the states at 0 and +1.3 are metals.", "In its magnetic order, a distortion strains the crystal by up to 0.3% and shifts atoms by up to 0.04 Å, which is averaged out in the structure that is given. Before that averaging, V2 has 5 Se at 2.42 to 2.48 Å."]}}